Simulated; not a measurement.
{"formula": "Mn3Fe", "space_group": "Pmmm", "property": "phonon spectrum", "method": {"name": "harmonic phonons by finite displacements in r²SCAN", "program": "Our DFT code for the forces and phonopy 4.13 for the interpolation, with our own scripts for the force constants and sums", "known_error": "In our tests of r²SCAN, 11 of 136 crystals with a measured structure had an imaginary mode, and in 7 crystals whose lowest mode was at 20i to 73i cm⁻¹, VASP's lay within 9 cm⁻¹ of it."}, "notes": ["The force constants are from frozen waves at 15 distinct wavevectors, on a superlattice that is at least 11 Å across.", "The electrons are smeared by 0.15 eV, which weakens any anomaly that comes from the Fermi surface.", "The zone's boundary is listed only where a wave doubles the cell.", "The forces are those of its calculated ferrimagnetic order at 0 K.", "The k-points can move a metal's low modes far: in our tests a denser mesh raised one by half in one metal, and made a large imaginary one real in another.", "The dispersion's lines are in the reciprocal axes of the conventional cell, and run from Γ up to the wave that doubles the primitive cell. A point with * is interpolated, which is least sure for the lowest branches, and can make a real mode imaginary.", "A negative frequency is an imaginary one.", "Wavevectors q are in the reciprocal axes of the conventional cell.", "The remaining notes are on the crystal's structure and ground state.", "r²SCAN puts the magnetic metals Cr, Fe and Co too low in energy beside many of their compounds, so one that has been made can seem unstable, most of all where that element is among its competing phases.", "r²SCAN can give a metal moments that are too large, or that the real one lacks, and can choose the wrong order.", "r²SCAN's large moments on Mn made several metals' volumes over 5% too large in our tests."], "caution": "Some of these results are doubtful; see the notes after them.", "values": {"has_imaginary_modes": true, "most_imaginary_frequency_cm-1": -95, "most_imaginary_at": "q = (1/2, 1/4, 1/2)", "highest_frequency_cm-1": 290, "optical_frequencies_at_gamma_cm-1": [159, 181, 188, 193, 208, 237, 246, 258, 259], "frequencies_at_zone_boundary_cm-1": {"q = (1/2, 1/2, 1/2)": [-93, 128, 158, 163, 193, 207, 211, 217, 235, 241, 250, 261], "q = (1/2, 0, 1/2)": [-83, 167, 172, 174, 174, 179, 205, 224, 233, 239, 253, 264], "q = (1/2, 1/2, 0)": [-61, 103, 180, 185, 187, 187, 188, 224, 235, 240, 260, 271], "q = (1/2, 0, 0)": [-39, 162, 171, 177, 181, 183, 197, 199, 225, 235, 275, 276], "q = (0, 0, 1/2)": [79, 100, 105, 117, 134, 144, 204, 223, 230, 246, 253, 270], "q = (0, 1/2, 0)": [93, 120, 162, 167, 171, 173, 176, 180, 180, 206, 266, 290], "q = (0, 1/2, 1/2)": [110, 124, 129, 138, 158, 166, 174, 203, 224, 237, 256, 268]}, "dispersion_cm-1": {"(ζ, 0, 0)": {"ζ = 0": [0, 0, 0, 159, 181, 188, 193, 208, 237, 246, 258, 259], "ζ = 1/8*": [45, 58, 67, 159, 171, 188, 193, 215, 225, 255, 255, 257], "ζ = 1/4*": [86, 93, 111, 159, 167, 190, 191, 221, 221, 246, 259, 262], "ζ = 3/8*": [31, 139, 151, 161, 187, 193, 195, 208, 228, 233, 270, 271], "ζ = 1/2": [-39, 162, 171, 177, 181, 183, 197, 199, 225, 235, 275, 276]}, "(0, ζ, 0)": {"ζ = 0": [0, 0, 0, 159, 181, 188, 193, 208, 237, 246, 258, 259], "ζ = 1/8*": [45, 50, 51, 161, 163, 180, 181, 222, 234, 247, 257, 262], "ζ = 1/4": [91, 96, 98, 131, 155, 166, 180, 223, 225, 235, 259, 276], "ζ = 3/8*": [101, 130, 136, 137, 143, 169, 177, 206, 211, 213, 264, 286], "ζ = 1/2": [93, 120, 162, 167, 171, 173, 176, 180, 180, 206, 266, 290]}, "(0, 0, ζ)": {"ζ = 0": [0, 0, 0, 159, 181, 188, 193, 208, 237, 246, 258, 259], "ζ = 1/8*": [21, 29, 37, 151, 175, 186, 203, 203, 236, 246, 258, 261], "ζ = 1/4*": [43, 57, 74, 134, 156, 188, 195, 213, 234, 246, 256, 265], "ζ = 3/8*": [64, 84, 108, 114, 135, 166, 201, 220, 231, 246, 254, 268], "ζ = 1/2": [79, 100, 105, 117, 134, 144, 204, 223, 230, 246, 253, 270]}}, "density_of_states": {"bin_width_cm-1": 20, "percent_of_modes": [0, 1, 1, 2, 2, 5, 6, 9, 14, 12, 13, 9, 12, 9, 0], "percent_imaginary": 3.9}, "mean_frequency_cm-1": null, "zero_point_energy_meV_per_atom": null, "vibrational_entropy_J_per_K_mol_atoms": null, "isochoric_heat_capacity_J_per_K_mol_atoms": null}, "structure": {"cell": {"a": 2.854, "b": 3.25, "c": 5.704}, "sites": [["Mn", "1a", 0, 0, 0], ["Mn", "2t", 0.5, 0.5, 0.2575], ["Fe", "1c", 0, 0, 0.5]], "relaxed_in": "r²SCAN", "starting_structure": "a calculated one from the Materials Project"}, "ground_state": {"method": "r²SCAN", "program": "our DFT code", "energy_above_hull_meV_per_atom": 40, "magnetic_order": "ferrimagnetic"}, "notes_on_the_results": {"notes": ["The imaginary modes weren't calculated again with more k-points, although too few can make one where the bands are steep.", "There are imaginary modes at 7 of the 15 wavevectors that were calculated. The lowest calculated mode is 95i cm⁻¹ at q = (1/2, 1/4, 1/2). It has 84% of its kinetic energy on Fe and 16% on Mn, and moves the atoms mostly along a. Fe moves furthest. So in r²SCAN the crystal would distort at 0 K, but that functional can invent such a mode in a magnetic metal. In our test it gave a stable ferromagnet (hcp Co) a mode of about 250i cm⁻¹ in two codes, where PBEsol has a real one at 266 cm⁻¹.", "The sums over the modes don't count as values, since they need every mode to be real. With every imaginary mode, which is 3.9% of all, taken as a real one of the same size, the sums over the zone give a mean frequency of 185 cm⁻¹, a zero-point energy of 34.4 meV per atom, and at 298 K an entropy of 30.5 and a heat capacity of 23.2 J/(K·mol of atoms).", "The remaining notes are on the crystal's structure and ground state.", "The crystal's relaxation moved far from the starting structure."]}, "run_times": {"this_property": ["Our DFT code, r²SCAN single point, 46 runs (spin-polarised): from 9 s (4 atoms, 2,880 k-points) to 8.5 min (16 atoms, 720 k-points) on 16 vCPUs, summing to 2.4 h.", "phonopy, phonon spectrum and thermal properties from given force constants (4 atoms): 1 s on 4 vCPUs (Intel Xeon).", "phonopy, phonon density of states from given force constants (4 atoms): 1 s on 4 vCPUs (Intel Xeon).", "phonopy, phonon dispersion from given force constants (4 atoms): 1 s on 4 vCPUs (Intel Xeon).", "Together these used 39 vCPU-hours."]}}